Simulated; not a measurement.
{"formula": "TaNb4Ga3", "space_group": "I4/mcm", "property": "optical response and colour of a metal", "method": {"name": "r²SCAN", "program": "dft", "known_error": "In our tests on 21 metals, its reflectance near 633 nm missed the measured one by 4 percentage points in the median, but by 19 to 28 in copper, TiN and AuAl₂, and in an earlier test by 38 in VN."}, "notes": ["The spectrum is that of independent particles, without local fields or spin–orbit coupling. The free electrons' damping isn't calculated, but taken as 0.1 eV. The transitions between bands are smeared by 0.1 eV, and their lifetimes, which would smooth peaks and dips, are left out.", "A reflectance is a flat surface's at normal incidence, and the colour is that of its mirror reflection in daylight. They and ε are means over polarisations. The film is free-standing and has that mean ε, and the sunlight is AM1.5G. The sphere is far smaller than the wavelength, and a value for a range is a mean over photon energy.", "The lowest plasmon is taken as the first energy at which ε₁ rises through zero with an ε₂ under 2, or under 5 if that zero is sharp. The strongest peak of energy loss can lie far higher. Over 8 eV ε₁ often grazes zero, so the plasmon can be many eV wide, and another zero could have counted. Its energy hasn't been tested against measurement."], "values": {"unscreened_plasma_energy_of_free_electrons_eV": 2.6, "least_unscreened_plasma_energy_over_polarisations_eV": 1.93, "polarisation_of_plasmon_and_onset": "along c", "lowest_plasmon_eV": 19.66, "interband_onset_eV": null, "reflectance_percent": {"450 nm": 54, "550 nm": 53, "633 nm": 53, "650 nm": 53}, "permittivity_at_633_nm": {"ε1": 6.3, "ε2": 23}, "interband_ε2": {"0.5 eV": 79, "0.75 eV": 40, "1 eV": 32, "1.25 eV": 30, "1.5 eV": 30, "2 eV": 23, "3 eV": 19, "5 eV": 9.5}, "colour_CIELAB": {"L*": 78, "a*": -1, "b*": -1, "C*": 1}, "sunlight_absorbed_by_an_opaque_piece_percent": 43, "daylight_through_a_10_nm_film_percent": 18, "width_of_hyperbolic_range_eV": 0.0, "absorption_of_a_small_sphere_in_water_um2_per_um3": {"400 to 700 nm": 11, "700 to 1350 nm": 4.3}, "mean_interband_ε2_from_800_to_2500_nm": 38}, "structure": {"cell": {"a": 10.273, "c": 5.099}, "sites": [["Ta", "4b", 0, 0.5, 0.25], ["Nb", "16k", 0.0763, 0.2218, 0], ["Ga", "4a", 0, 0, 0.25], ["Ga", "8h", 0.1646, 0.6646, 0]], "relaxed_in": "r²SCAN", "starting_structure": "a calculated one from the Alexandria database"}, "ground_state": {"method": "r²SCAN", "program": "dft", "energy_above_hull_meV_per_atom": 24, "magnetic_order": "none"}, "notes_on_the_results": {"notes": ["The free electrons' plasma energy is 2.60 eV (1.9 across c and 3.6 along c). The plasmon is given for light polarised along c, where the crystal conducts best. That polarisation's ε₁ first rises through zero at 1.12 eV, but with an ε₂ of 31 that is too damped to count as a plasmon. The lowest zero that is sharp, or has little loss, is the plasmon at 19.66 eV.", "For light polarised along c, the ε₂ of the transitions between bands is already over 1 at 0.3 eV, the lowest energy that is looked at, so no onset is given. A clear window, in which it stays under 1 just above the plasmon, is looked for only where the plasmon lies under 5 eV.", "The absorption of a small sphere of it in water has no strong, clear peak between 0.5 and 5 eV, but rises to 54 μm² per μm³ by 5 eV. The sphere's plasmon needs ε₁ near −3.5 and a small ε₂.", "From 0.3 eV, the lowest energy that is looked at, to 1.12 eV, ε₁ is negative for one polarisation and positive for another, and that is the widest of several such stretches. But to count as hyperbolic it has to be larger in size than ε₂ in both, and no such range is 0.05 eV wide. Within that stretch it comes nearest at 0.89 eV, where ε is 12 + 35i across c and −13 + 37i along c."]}, "run_times": {"this_property": ["r²SCAN single point with independent-particle optics (16 atoms, 320 k-points, 80-point k-mesh for the optics, 235 bands, k·p interpolation between the k-points): 2.4 min on 4 vCPUs (AMD EPYC)."]}}